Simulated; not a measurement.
{"formula": "CeBiO2Cl2", "space_group": "P4mm", "property": "electric field gradients and quadrupole couplings", "method": {"name": "r²SCAN+U (U = 1 eV on Ce)", "program": "dft", "known_error": "In our tests on 74 crystals, none a known magnet or with a U, 83 quadrupole couplings lay typically 10% from the measured ones, but small ones can be far off, and in four salts with nearly degenerate d orbitals Fe's Mössbauer splittings were mostly 1.6 to 3 times too large."}, "notes": ["The gradients are for atoms at rest. Vzz is the tensor's principal value of largest size. A coupling is the size of eQVzz/h, for the isotope's tabulated quadrupole moment Q (Stone, IAEA, INDC(NDS)-0833, 2021, and for Bi arXiv:2503.19488). A site's number counts its element's sites in the structure's order. The gradients are calculated with harder PAW data than usual, which can change the gradients at elements other than Bi by about a tenth.", "Spin–orbit coupling is left out, which can move the gradients at and beside Ce and Bi. In our tests it moved some heavy elements' by next to nothing, and Bi's in Bi₂Se₃ by over half.", "The gradients are those of the magnetic state, whose order, uneven filling of the orbitals or slight distortion can give a site a gradient or an asymmetry that the structure's symmetry forbids. Where it makes a site's atoms differ, the largest is given. An NQR line leaves out the hyperfine field of that order, which would split it.", "The remaining notes are on the crystal's structure and ground state.", "The ground state's two gaps alone don't show whether spin–orbit coupling has inverted the bands.", "In our tests on UO₂, CeO₂ and CeF₃, the gap in r²SCAN+U was about 1 to 3 eV too narrow (against the measured gaps in Chen and Kaltsoyannis, J. Phys. Chem. C 126, 11426, 2022; Lukens et al., Chemical Science, 2023; and Itoh et al., Journal of Luminescence, 2009).", "With spin–orbit coupling a gap in r²SCAN+U is usually too narrow, unless the bands are inverted, so it needn't be nearer the real one than the gap without.", "r²SCAN+U can choose the wrong magnetic order, or give one to a crystal that really has none."], "caution": "Some of these results are doubtful; see the notes after them.", "values": {"sites": {"Ce": {"Vzz_1e21_V_per_m2": null}, "Bi": {"Vzz_1e21_V_per_m2": -10.2, "asymmetry": 0.01, "Vzz_axis": "along c", "isotope": "209Bi", "quadrupole_coupling_size_MHz": 104, "highest_NQR_line_MHz": 17.4}, "O": {"Vzz_1e21_V_per_m2": 5.29, "asymmetry": 0.85, "isotope": "17O", "quadrupole_coupling_size_MHz": 3.27, "highest_NQR_line_MHz": 0.888}, "Cl1": {"Vzz_1e21_V_per_m2": 0.87, "asymmetry": 0.08, "isotope": "35Cl", "quadrupole_coupling_size_MHz": 1.72, "highest_NQR_line_MHz": 0.859}, "Cl2": {"Vzz_1e21_V_per_m2": -3.93, "asymmetry": 0.1, "isotope": "35Cl", "quadrupole_coupling_size_MHz": 7.76, "highest_NQR_line_MHz": 3.89}}}, "structure": {"cell": {"a": 3.994, "c": 7.129}, "sites": [["Ce", "1a", 0, 0, 0], ["Bi", "1b", 0.5, 0.5, 0.3452], ["O", "2c", 0.5, 0, 0.1842], ["Cl", "1a", 0, 0, 0.5587], ["Cl", "1b", 0.5, 0.5, 0.835]], "relaxed_in": "r²SCAN+U (U = 1 eV on Ce)", "starting_structure": "a calculated one from the Open Quantum Materials Database"}, "ground_state": {"method": "r²SCAN+U", "program": "dft", "energy_above_hull_meV_per_atom": 8, "magnetic_order": "ferromagnetic", "kind_of_order_is_decided_in_this_method": false}, "notes_on_the_results": {"notes": ["In 10²¹ V/m², Vzz comes out as −1.0 (asymmetry 0.65) at Ce. That isn't given as a value, since the f shell may be partly filled, and this calculation can't be relied on for which of its orbitals are filled.", "By Löwdin's projections, Bi's p orbital along the axis of Vzz holds 0.58 electrons, and the two across it 0.53 each on average. These counts move charge from anions to cations, so they compare only between sites with like neighbours, and to about 0.03 electron. In our tests an imbalance of under 0.2 electron followed the gradient poorly.", "Where the asymmetry is near 1, Vzz's sign and axis say little.", "The remaining notes are on the crystal's structure and ground state.", "The magnetic order is undecided, since the lowest states are too close to rank with confidence.", "An order of the f orbitals strains the crystal by up to 0.2%, which is averaged out in the structure that is given.", "The electrons with a U may settle in several states, and this is the lowest that a search found in this cell."]}, "run_times": {"this_property": ["r²SCAN+U single point with electric field gradients (6 atoms, 336 k-points, spin-polarised, 800 eV cutoff): 4.4 min on 4 vCPUs (Intel Xeon).", "r²SCAN+U single point (6 atoms, 336 k-points, spin-polarised): 2.0 min on 4 vCPUs (Intel Xeon).", "Together these used 25 vCPU-minutes."]}}